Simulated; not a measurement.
{"formula": "C6H13CdNO9", "space_group": "P2_1", "property": "electric field gradients and quadrupole couplings", "method": {"name": "r²SCAN+rVV10", "program": "dft", "known_error": "In our tests on 74 crystals, 83 quadrupole couplings of various elements lay typically 10% from the measured ones, and within 25% four times in five, though small ones can be far off."}, "notes": ["The gradients are for atoms at rest. Vzz is the tensor's principal value of largest size. A coupling is the size of eQVzz/h, for the isotope's tabulated quadrupole moment Q (Stone, IAEA, INDC(NDS)-0833, 2021). A site's number counts its element's sites in the structure's order.", "Our tests had no ²H, and no ¹⁴N in a molecule. Where water or a CH₃, NH₃ or NH₄ group turns, a measured coupling is an average, and can be far smaller.", "The remaining notes are on the crystal's structure and ground state.", "The gap in r²SCAN+rVV10 is typically 20 to 30% too narrow, by our tests."], "caution": "Some of these results are doubtful; see the notes after them.", "values": {"sites": {"N": {"Vzz_1e21_V_per_m2": -0.85, "asymmetry": 0.95, "Vzz_axis": "at 81° to the line to its nearest atom, an H", "isotope": "14N", "quadrupole_coupling_size_MHz": 0.418, "highest_NQR_line_MHz": 0.413}, "H1": {"Vzz_1e21_V_per_m2": 2.37, "asymmetry": 0.02, "isotope": "2H", "quadrupole_coupling_size_MHz": 0.164, "highest_NQR_line_MHz": 0.123}, "H2": {"Vzz_1e21_V_per_m2": 3.03, "asymmetry": 0.02, "isotope": "2H", "quadrupole_coupling_size_MHz": 0.209, "highest_NQR_line_MHz": 0.158}, "H3": {"Vzz_1e21_V_per_m2": 3.18, "asymmetry": 0.02, "isotope": "2H", "quadrupole_coupling_size_MHz": 0.22, "highest_NQR_line_MHz": 0.166}, "H4": {"Vzz_1e21_V_per_m2": 2.47, "asymmetry": 0.02, "isotope": "2H", "quadrupole_coupling_size_MHz": 0.171, "highest_NQR_line_MHz": 0.129}, "H5": {"Vzz_1e21_V_per_m2": 3.21, "asymmetry": 0.15, "isotope": "2H", "quadrupole_coupling_size_MHz": 0.222, "highest_NQR_line_MHz": 0.174}, "H6": {"Vzz_1e21_V_per_m2": 2.68, "asymmetry": 0.04, "isotope": "2H", "quadrupole_coupling_size_MHz": 0.186, "highest_NQR_line_MHz": 0.141}, "H7": {"Vzz_1e21_V_per_m2": 3.37, "asymmetry": 0.13, "isotope": "2H", "quadrupole_coupling_size_MHz": 0.233, "highest_NQR_line_MHz": 0.182}, "H8": {"Vzz_1e21_V_per_m2": 2.75, "asymmetry": 0.05, "isotope": "2H", "quadrupole_coupling_size_MHz": 0.19, "highest_NQR_line_MHz": 0.145}, "H9": {"Vzz_1e21_V_per_m2": 3.7, "asymmetry": 0.11, "isotope": "2H", "quadrupole_coupling_size_MHz": 0.256, "highest_NQR_line_MHz": 0.199}, "H10": {"Vzz_1e21_V_per_m2": 3.37, "asymmetry": 0.11, "isotope": "2H", "quadrupole_coupling_size_MHz": 0.233, "highest_NQR_line_MHz": 0.181}, "H11": {"Vzz_1e21_V_per_m2": 2.65, "asymmetry": 0.07, "isotope": "2H", "quadrupole_coupling_size_MHz": 0.183, "highest_NQR_line_MHz": 0.141}, "H12": {"Vzz_1e21_V_per_m2": 2.59, "asymmetry": 0.05, "isotope": "2H", "quadrupole_coupling_size_MHz": 0.179, "highest_NQR_line_MHz": 0.136}, "H13": {"Vzz_1e21_V_per_m2": 3.49, "asymmetry": 0.1, "isotope": "2H", "quadrupole_coupling_size_MHz": 0.241, "highest_NQR_line_MHz": 0.187}, "Cd": {"Vzz_1e21_V_per_m2": 3.78, "asymmetry": 0.97}, "C1": {"Vzz_1e21_V_per_m2": 4.14, "asymmetry": 0.34}, "C2": {"Vzz_1e21_V_per_m2": -0.81, "asymmetry": 0.98}, "C3": {"Vzz_1e21_V_per_m2": 3.91, "asymmetry": 0.33}, "C4": {"Vzz_1e21_V_per_m2": 3.48, "asymmetry": 0.08}, "C5": {"Vzz_1e21_V_per_m2": 3.99, "asymmetry": 0.35}, "C6": {"Vzz_1e21_V_per_m2": 1.18, "asymmetry": 0.93}, "O1": {"Vzz_1e21_V_per_m2": -11.3, "asymmetry": 0.57, "isotope": "17O", "quadrupole_coupling_size_MHz": 6.99, "highest_NQR_line_MHz": 1.99}, "O2": {"Vzz_1e21_V_per_m2": -10.5, "asymmetry": 0.83, "isotope": "17O", "quadrupole_coupling_size_MHz": 6.48, "highest_NQR_line_MHz": 1.76}, "O3": {"Vzz_1e21_V_per_m2": -12.5, "asymmetry": 0.61, "isotope": "17O", "quadrupole_coupling_size_MHz": 7.71, "highest_NQR_line_MHz": 2.18}, "O4": {"Vzz_1e21_V_per_m2": -15.3, "asymmetry": 0.92, "isotope": "17O", "quadrupole_coupling_size_MHz": 9.47, "highest_NQR_line_MHz": 2.54}, "O5": {"Vzz_1e21_V_per_m2": -13.0, "asymmetry": 0.83, "isotope": "17O", "quadrupole_coupling_size_MHz": 8.07, "highest_NQR_line_MHz": 2.19}, "O6": {"Vzz_1e21_V_per_m2": -11.2, "asymmetry": 0.87, "isotope": "17O", "quadrupole_coupling_size_MHz": 6.93, "highest_NQR_line_MHz": 1.87}, "O7": {"Vzz_1e21_V_per_m2": -12.0, "asymmetry": 0.83, "isotope": "17O", "quadrupole_coupling_size_MHz": 7.45, "highest_NQR_line_MHz": 2.03}, "O8": {"Vzz_1e21_V_per_m2": -11.4, "asymmetry": 0.63, "isotope": "17O", "quadrupole_coupling_size_MHz": 7.08, "highest_NQR_line_MHz": 1.99}, "O9": {"Vzz_1e21_V_per_m2": -9.52, "asymmetry": 0.89, "isotope": "17O", "quadrupole_coupling_size_MHz": 5.9, "highest_NQR_line_MHz": 1.59}}}, "structure": {"cell": {"a": 6.899, "b": 8.326, "c": 9.639, "beta": 110.02}, "sites": [["N", "2a", 0.0049, 0.0105, 0.2723], ["H", "2a", 0.0693, 0.049, 0.3814], ["H", "2a", 0.0688, 0.6069, 0.7899], ["H", "2a", 0.1218, 0.9736, 0.2374], ["H", "2a", 0.0998, 0.4185, 0.7343], ["H", "2a", 0.0879, 0.6998, 0.107], ["H", "2a", 0.1271, 0.5293, 0.3671], ["H", "2a", 0.1188, 0.7228, 0.5224], ["H", "2a", 0.2372, 0.3571, 0.3184], ["H", "2a", 0.2362, 0.7951, 0.674], ["H", "2a", 0.3723, 0.1692, 0.183], ["H", "2a", 0.441, -0.0078, 0.5755], ["H", "2a", 0.4617, 0.6822, 0.4472], ["H", "2a", 0.459, 0.5989, 0.6852], ["Cd", "2a", 0.4175, 0.8757, 0.0633], ["C", "2a", 0.032, 0.9457, 0.8492], ["C", "2a", 0.1669, 0.4732, 0.2778], ["C", "2a", 0.2988, 0.1877, 0.6431], ["C", "2a", 0.3166, 0.5804, 0.2348], ["C", "2a", 0.3748, 0.5017, 0.1102], ["C", "2a", 0.4902, 0.1079, 0.6293], ["O", "2a", 0.073, 0.0292, 0.9645], ["O", "2a", 0.155, 0.8388, 0.8349], ["O", "2a", 0.1301, 0.1477, 0.5476], ["O", "2a", 0.2183, 0.7321, 0.184], ["O", "2a", 0.2592, 0.7458, 0.5891], ["O", "2a", 0.311, 0.2927, 0.7405], ["O", "2a", 0.4082, 0.0696, 0.2407], ["O", "2a", 0.3812, 0.3518, 0.102], ["O", "2a", 0.4233, 0.592, 0.0218]], "relaxed_in": "r²SCAN+rVV10", "starting_structure": "a measured one from the Crystallography Open Database"}, "ground_state": {"method": "r²SCAN+rVV10", "program": "dft", "energy_above_hull_meV_per_atom": 82, "magnetic_order": "none"}, "notes_on_the_results": {"notes": ["By Löwdin's projections, N's p orbital along the axis of Vzz holds 1.43 electrons, and the two across it 1.40 each on average. These counts move charge from anions to cations, so they compare only between sites with like neighbours, and to about 0.03 electron. In our tests an imbalance of under 0.2 electron followed the gradient poorly.", "Where the asymmetry is near 1, Vzz's sign and axis say little."]}, "run_times": {"this_property": ["r²SCAN+rVV10 single point with electric field gradients (60 atoms, 72 k-points): 31 s on 16 vCPUs (AMD EPYC).", "r²SCAN+rVV10 single point (60 atoms, 72 k-points): 41 s on 16 vCPUs (AMD EPYC).", "Together these used 19 vCPU-minutes."]}}